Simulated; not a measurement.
{"formula": "ZrFeP", "space_group": "Pnma", "property": "phonon-limited electrical resistivity", "method": {"name": "An attempt at harmonic phonons and their coupling to the electrons by linear response in r²SCAN, without spin–orbit coupling, and then at the Boltzmann equation, whose result our own script scales to the converged plasma energy", "program": "dft", "known_error": "In our tests it gave 0.35 to 1.6 times the measured resistivities of 37 compounds, and typically 0.85 times."}, "notes": ["The DFT code relaxed the crystal again in r²SCAN, where its volume is 5.1% smaller, its cell's proportions change by 13% and its atoms move by up to 0.16 Å. Linear response gave its harmonic phonons and their coupling to the electrons, on a mesh that stands for a supercell 11 Å wide. The electrons' smearing of 0.4 eV, with which the phonons were calculated, can hide a weak charge-density wave. For the sums over the Fermi surface, the phonons and their coupling were interpolated onto a much denser mesh.", "Spin fluctuations are left out, and if they are strong here they would add to the resistivity.", "The remaining notes are on the crystal's structure and ground state.", "r²SCAN puts the magnetic metals Cr, Fe and Co too low in energy beside many of their compounds, so one that has been made can seem unstable, most of all where that element is among its competing phases.", "r²SCAN can give a metal moments that are too large, or that the real one lacks, and can choose the wrong order."], "caution": "Some of these results are doubtful; see the notes after them.", "structure": {"cell": {"a": 6.412, "b": 3.598, "c": 7.571}, "sites": [["Zr", "4c", 0.0304, 0.25, 0.173], ["Fe", "4c", 0.1326, 0.25, 0.5625], ["P", "4c", 0.2699, 0.25, 0.8754]], "relaxed_in": "r²SCAN", "starting_structure": "a calculated one from the Materials Project"}, "values": {"resistivity_300K_microohm_cm": null}, "ground_state": {"method": "r²SCAN", "program": "dft", "energy_above_hull_meV_per_atom": 22, "magnetic_order": "antiferromagnetic"}, "notes_on_the_results": {"notes": ["No value is given. The ground state has moments, which a run in PBEsol didn't keep, and this calculation is of the crystal without them.", "The run's numbers follow all the same. They may be far off.", "By the Boltzmann equation, phonons give a perfect crystal 85.7 μΩ cm at 300 K, as the inverse of its mean conductivity. It is 129 along a, 97.1 along b and 59.0 along c.", "Carriers, in r²SCAN: a plasma energy of 2.68 eV, 0.73 states per eV per atom at the Fermi level, and a root mean square speed of 0.23 × 10⁶ m/s. The plasma energy is a root mean square over directions. It is 2.07 along a, 2.56 along b and 3.28 along c. The density of states is averaged over much less than 0.1 eV, and a mean over that range differs from it.", "Scattering: λ = 0.53, and λ_tr = 0.56 with each collision counted by how much it turns the current. Half of λ_tr comes from phonons under 23.2 meV. The lifetime, by Drude's formula, is 7.95 fs.", "In μΩ cm, the resistivity is 1207 λ_tr over the square of the plasma energy in eV, times 0.91 for how fully 300 K excites the phonons, and times 1.00 for the rest: the current favours the states that scatter least, and the bands change within kT of the Fermi level. With only the temperature and the phonons' excitation changed, as in Ziman's formula, it rises by 0.391% per K at 300 K, and falls to 9.53 μΩ cm at 77 K, where that formula errs high. Half of the resistivity at 77 K comes from phonons under 18.6 meV.", "The mean free path, weighted by the current, is 2.06 nm. That is so short that a real crystal's resistivity would begin to saturate, below this value. A square wire 8 nm wide along c, the best of three directions at right angles, would have 69.3 μΩ cm, if its walls scatter every electron diffusely. Wires in other directions may differ: in our two tests on cubic metals, they gave up to 7% more in NiAl, and about twice as much in ReO₃.", "By Drude's formula, the resistivity is scaled from the plasma energy on the Fermi surface's mesh to the converged one. The mean free path isn't scaled, and its change with the mesh isn't given. With an eighth of the points on the mesh for the Fermi surface, the resistivity comes out within 1%, and the wire's differs by under 1%. The full mesh's density of states is within 3% of the converged one. The phonons' own mesh wasn't refined. At q = (0, 0, 0.5), q = (0, 0.5, 0), q = (0, 0.5, 0.5), q = (0.5, 0, 0.5), q = (0.5, 0.5, 0) and q = (0.5, 0.5, 0.5) in the reciprocal axes of the cell that is given, where a distortion would double the primitive cell, the phonons are merely interpolated, so an instability there could be missed."]}, "run_times": {"this_property": ["r²SCAN single point, 2 runs (12 atoms): 11 s (60 k-points) and 44 s (540 k-points) on 4 vCPUs (Intel Xeon).", "r²SCAN relaxation, 2 runs (12 atoms): 11 s (224 k-points, 2 steps) and 13 s (240 k-points, 7 steps) on 16 vCPUs (Intel Xeon).", "r²SCAN DFPT electron–phonon coupling with its ground state, Boltzmann resistivity and Eliashberg equations (12 atoms, 324 k-points, 12-point q-mesh, 6,144-point fine k- and q-mesh): 47 min on 60 vCPUs (AMD EPYC).", "Together these used 47 vCPU-hours."]}}